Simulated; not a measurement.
{"formula": "KMnF3", "space_group": "Pm-3m", "property": "relaxed structure and ground state", "method": {"name": "optB88-vdW", "program": "VASP 6.6.1", "in_general": "The crystal is relaxed with density functional theory in VASP, a plane-wave PAW code, using optB88-vdW, a nonlocal van der Waals functional, with spin. DFT starts from a learned potential's guess (PET-MAD or PET-OMat) where that lies near the starting structure, and from the starting structure too where the guess goes far. A few collinear magnetic orders are tried wherever a moment survives, and the relaxation keeps the starting symmetry unless such an order lowers it. All this is at 0 K, for perfectly ordered crystals, without zero-point energy, spin–orbit coupling or a Hubbard U. VASP gives the energies, forces and stresses, and our own optimiser moves the atoms and the cell, with the stress corrected for the finite cutoff.", "caveats": ["This functional's exchange is a GGA's, which makes a magnetic insulator's gap far too narrow, or closes it. In our test rev-vdW-DF2 gave NiCl₂ 1.0 eV, where HSE06 gave 4.2."]}, "notes": ["This functional's exchange is a GGA's, which makes a magnetic insulator's gap far too narrow, or closes it. In our test rev-vdW-DF2 gave NiCl₂ 1.0 eV, where HSE06 gave 4.2."], "structure": {"cell": {"a": 4.194}, "sites": [["K", "1a", 0, 0, 0], ["Mn", "1b", 0.5, 0.5, 0.5], ["F", "3c", 0, 0.5, 0.5]], "relaxed_in": "optB88-vdW", "starting_structure": "a measured one from the Crystallography Open Database", "before_relaxation": {"space_group": "Pm-3m", "cell": {"a": 4.189}, "sites": [["K", "1a", 0, 0, 0], ["Mn", "1b", 0.5, 0.5, 0.5], ["F", "3c", 0, 0.5, 0.5]]}}, "values": {"volume_Å3_per_atom": 14.76, "density_g_per_cm3": 3.4, "formation_energy_eV_per_atom": -2.786, "band_gap_eV": 2.49, "least_direct_gap_eV": 2.65, "magnetic_order": "antiferromagnetic", "net_spin_moment_μB_per_formula_unit": 0.0, "largest_atomic_spin_moment_μB": 4.11}, "measured": ["Measured at 298 K: a = 4.189 Å (Ivanov et al., Acta Crystallographica B, 2004; COD 2102562). The relaxed volume is 0.4% larger."], "notes_on_the_results": {"notes": ["Relaxed KMnF₃: space group Pm-3m, 5 atoms in the primitive cell, 14.76 Å³ per atom, 3.40 g/cm³", "Neighbours: K has 12 F at 2.97 Å [KF₁₂ cuboctahedron]. Mn has 6 F at 2.10 Å [MnF₆ octahedron]. F has 2 Mn at 2.10 Å (180° apart) and 4 K at 2.97 Å. The shortest K–Mn distance is 3.63 Å.", "Formation energy: −2.786 eV per atom, from bcc K (space group Im-3m), antiferromagnetic γ-Mn (space group I4/mmm, not its usual form) and F₂ molecules.", "Magnetism: antiferromagnetic, with no net moment. Spins are opposed in all of the Mn–Mn pairs at 4.19 Å and in none at 5.93 Å. The spins form alternating (111) layers, 2.4 Å apart. The pairs that F bridges at over 140° are Mn–F–Mn at 4.19 Å (180°), all opposed. The moments within atomic spheres, whose radii are about 0.4 of each atom's shortest bond and so grow with it, are Mn ±4.11 μB.", "This is the lowest state found from four collinear starts. On the structure relaxed from parallel spins, rougher runs with fewer k-points give the states these energies in meV per Mn, by the share of Mn–Mn pairs that are opposed: this order (all at 4.21 Å), −79; 2/3 at 4.21 Å, −55; 1/3 at 4.21 Å, −30; parallel, 0. With each relaxed and with the full k-points, this state lies 84 meV per Mn below parallel spins.", "Band gap (optB88-vdW): 2.49 eV, indirect. The least direct gap is 2.65 eV. That is in the zone of the magnetic cell, which is twice as large as the crystal's primitive cell and folds its bands."]}, "run_times": {"this_calculation": ["VASP, optB88-vdW single point, 9 runs (spin-polarised): from 20 s (5 atoms, 54 k-points, light settings) to 61 s (10 atoms, 5×5×5 k-mesh) on 16 vCPUs, summing to 5.5 min.", "The learned potential PET-OMat, finite-difference Hessian to precondition DFT's relaxation, 2 runs: 9 s (10 atoms) and 10 s (5 atoms) on 4 vCPUs (AMD EPYC).", "VASP, optB88-vdW relaxation, 2 runs (spin-polarised, 3 steps): 67 s (5 atoms, 54 k-points) and 1.9 min (10 atoms, 3×3×3 k-mesh) on 16 vCPUs (AMD EPYC).", "VASP, optB88-vdW single point with band energies (10 atoms, 5×5×5 k-mesh, bands at 45 k-points, spin-polarised): 2.0 min on 16 vCPUs (Intel Xeon).", "Together these used 2.8 vCPU-hours."]}}